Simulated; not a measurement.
{"material": "amorphous Ti₈₅Bi₁₀W₅ oxide", "nominal_atomic_percent": {"Bi": 3.33, "O": 66.67, "Ti": 28.33, "W": 1.67}, "how_its_cells_were_made": "The learned potential PET-MAD-S 1.6 cooled 6 melts of about 100 atoms (starting temperature 2800 to 3400 K) at 61 to 75 K/ps, with its pressure corrected to DFT's, to 45% of their starting temperature, and then to 300 K in a few ps. VASP, in r²SCAN+rVV10 without spin, then relaxed each glass's atoms and volume at 0 K. Springs kept the hot anions from pairing. So fast a quench leaves more disorder than a real glass has, and the composition may really crystallise or unmix.", "cell": "Number 5 of 5. One cell's values scatter about the glass's.", "atoms_in_the_cell": {"Bi": 4, "O": 68, "Ti": 28, "W": 2}, "structure": {"method": "A learned potential's quench, last relaxed in r²SCAN+rVV10 by our DFT code.", "cubic_cell_side_angstrom": 10.557, "positions_angstrom": {"Bi": [[1.56, 2.58, 9.66], [3.3, 9.43, 8.14], [5.13, 4.03, 4.09], [10.09, 9.68, 9.24]], "O": [[1.33, 1.47, 4.81], [4.7, 8.31, 6.13], [0.81, 1.08, 2.36], [3.44, 7.12, 0.59], [0.99, 5.86, 7.09], [5.43, 5.48, 10.01], [3.68, 7.06, 8.32], [3.62, 1.6, 8.97], [2.58, 9.87, 4.19], [1.74, 9.09, 9.79], [10.17, 4.26, 8.44], [9.22, 5.17, 5.83], [9.58, 7.82, 5.57], [6.24, 8.08, 9.46], [2.22, 8.54, 6.39], [4.38, 9.73, 10.55], [7.13, 6.64, 4.61], [1.54, 7.14, 4.42], [4.59, 8.18, 3.47], [7.47, 8.57, 6.4], [3.01, 5.16, 2.88], [7.82, 10.03, 8.66], [7.13, 4.64, 2.86], [7.53, 3.53, 0.42], [4.43, 4.52, 7.37], [7.57, 0.46, 6.12], [10.23, 10.29, 6.55], [4.94, 3.83, 1.69], [5.69, 6.63, 1.95], [1.62, 6.29, 9.71], [8.32, 2.18, 8.45], [7.73, 6.2, 0.37], [5.44, 10.42, 7.41], [6.46, 2.22, 3.76], [9.65, 5.43, 3.06], [0.98, 4.18, 4.72], [9.94, 9.87, 3.89], [2.55, 8.97, 1.88], [7.49, 4.54, 8.65], [2.9, 1.84, 0.8], [1.0, 0.78, 8.51], [0.18, 7.98, 8.01], [8.41, 7.68, 2.39], [1.95, 3.1, 7.31], [4.28, 2.51, 5.53], [5.18, 1.02, 1.81], [3.29, 2.38, 3.31], [6.17, 0.89, 9.87], [9.3, 2.87, 3.76], [0.12, 9.17, 1.6], [3.02, 4.28, 10.52], [0.84, 6.53, 1.79], [7.19, 9.46, 4.02], [5.76, 2.43, 7.69], [1.14, 3.72, 2.15], [9.92, 2.2, 10.49], [8.4, 9.53, 0.43], [5.05, 0.12, 4.5], [6.35, 6.22, 7.2], [10.14, 2.48, 6.48], [6.92, 4.07, 5.57], [6.14, 9.18, 1.72], [8.62, 6.74, 8.18], [3.77, 6.2, 5.25], [10.14, 7.48, 10.43], [2.9, 0.79, 6.59], [9.82, 4.96, 0.07], [8.01, 0.61, 2.34]], "Ti": [[3.78, 2.53, 7.29], [0.72, 7.48, 6.32], [10.55, 6.18, 8.96], [4.34, 8.42, 1.6], [6.36, 4.11, 7.3], [0.21, 4.18, 6.47], [6.0, 9.67, 5.88], [7.08, 6.47, 9.24], [3.24, 1.1, 4.69], [8.08, 6.79, 6.27], [4.53, 6.4, 6.85], [6.33, 4.92, 1.15], [7.04, 0.93, 7.9], [8.47, 4.45, 4.11], [1.33, 5.52, 3.3], [8.9, 9.68, 5.5], [1.51, 7.88, 0.55], [9.52, 6.28, 1.33], [0.52, 2.59, 3.48], [3.23, 8.01, 4.77], [0.87, 1.24, 6.7], [3.58, 5.87, 9.85], [8.91, 9.45, 2.21], [1.12, 10.03, 2.97], [3.06, 3.48, 1.77], [6.73, 9.65, 10.24], [4.43, 0.98, 0.02], [6.64, 7.63, 3.15]], "W": [[6.35, 0.61, 3.08], [8.85, 3.4, 9.74]]}}, "density": {"method": "The volume that VASP's r²SCAN+rVV10 gave after the learned potential's quench.", "known_error": "It was 4% from the measured density (root mean square) in 45 oxide glasses and dense films.", "g_per_cm3": 5.13}, "thermal_conductivity": {"method": "Calculated by the harmonic theory of Allen and Feldman, in r²SCAN+rVV10 without spin, by our plane-wave PAW DFT code. That relaxed the cell's atoms again at its volume, to 0.003 eV/Å, and found its force constants by perturbation theory, at 500 eV and Γ. They were interpolated to 4×4×4 wavevectors, with the long-ranged forces of the Born charges. A mode's diffusivity sums its couplings to the others by the heat flux, and we gave that sum's delta function a Gaussian's standard deviation of 1.1 meV, which is four spacings of the lower half of the modes. The modes have Bose–Einstein statistics, and the structure is frozen at every temperature. Anharmonicity, the long free paths of sound waves, any electrons' heat and a film's interfaces are left out.", "known_error": "It usually reads low, and it failed its check on films. For about 55 bulk oxide glasses at room temperature, it gave a median 0.8 of the measured value, and 0.65 to 1.1 for eight in ten. About a quarter of those were measured as diffusivities, which we multiplied by our own heat capacities. For 19 oxide and nitride films the median was 0.8 too, but that range was 0.5 to 1.6, and it predicted the changes between one laboratory's films no better than assuming none. In–Zn and In–Ga–Zn oxides read 0.45 to 0.75, and no oxide of Hf or Zr could be checked. Other temperatures are nearly unchecked, and the cold values can be much lower still, as Si₃N₄'s was at 100 K.", "at_300_k_w_per_m_k": 1.14, "along_x_y_and_z_at_300_k_w_per_m_k": [1.17, 1.04, 1.19], "by_temperature_w_per_m_k": {"100 K": 0.484, "150 K": 0.737, "200 K": 0.919, "250 K": 1.05, "300 K": 1.14, "400 K": 1.25, "500 K": 1.31, "600 K": 1.35}}, "dielectric_response": {"method": "Perturbation theory in r²SCAN+rVV10 by our DFT code, on a shifted 2×2×2 mesh, with the ions' part from the harmonic modes at Γ. One soft mode can dominate that part in a cell.", "known_error": "These weren't themselves checked against measurements. In 356 oxide cells both constants were a median 2% above those of a method in VASP, whose static constant erred by about 25% against measured oxides. That one was 1.6 to 1.8 times too high for five of nine films with much La or Zr, and only 0.4 to 0.6 of the four highest measured constants, those of Nb₂O₅, SrTa₂O₆, LaLuO₃ and a bismuth borate.", "electronic_dielectric_constant": 5.94, "static_dielectric_constant": 50.5, "mean_born_charges_e": {"Bi": 5.21, "O": -2.77, "Ti": 5.5, "W": 6.67}}, "notes_on_the_results": {"remarks": ["One melt gave no relaxation. The relaxation stalled."]}, "run_times": ["r²SCAN+rVV10 relaxation, perturbation theory with a field and Allen–Feldman sums in our DFT code (102 atoms): 598 s on 16 vCPUs (AMD EPYC)."]}